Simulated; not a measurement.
{"material": "amorphous SiO₂/largely crystalline HfO₂ with an oxide layer of 75% Ra and 25% Dy", "family": "dipole layers between amorphous silica and largely crystalline hafnia", "design": {"dopant": "Ra", "codopant": "Dy", "share": 25}, "added_cations_1e14_per_cm2": {"Dy": 1.81, "Ra": 5.44}, "method": "Learned potentials made this structure. NEP89 quenched the two films, and PET-MAD relaxed them, and then, with every mass set to 25 u, melted the middle of the stack at 5000 K, held it at 3200 K for 4.5 ps, cooled it to 1400 K in 9 ps and then to 100 K, and relaxed it. r²SCAN in our DFT code at 500 eV (PAW, Γ point, dipole correction) then relaxed it for up to 12 steps, towards 0.12 eV/Å. Atoms tagged 0 stayed where the potentials put them, and those tagged 2 moved as one body. The undoped stacks' and crystalline oxides' values were calculated beforehand in our DFT code, with the same PAW files. A threshold shift is the vacuum step of a blank, which is the same stack with a layer of HfO₂, less this stack's. The learned potential is poor for open 4f shells, so it melted Y in place of Dy, and only the DFT relaxation tells the two apart. There Dy is trivalent, with its 4f electrons held in the core, so their levels are left out of the gap.", "check_against_measurements": "This method missed its check: for six elements, differences between mean shifts were 0.32 V off, where 0.25 was allowed and predicting no change gives 0.44. That supports a large change's direction, and not its size. The other quantities are unchecked. Measured with Dy alone, in other stacks: about −0.25 V from a 1 nm cap, of which an unknown share reached the interface (Van Elshocht et al., Journal of Vacuum Science and Technology B 27, 209, 2009). No measured shift was compared for Ra.", "limits": "There is no silicon channel, gate metal or fixed charge, and the layer was put at the interface by hand. The potentials have no explicit long-range electrostatics. PET-MAD's energies favour large dipoles more than r²SCAN's do, so it probably exaggerates differences between layers. The slab's free faces can set its gap. The melt's height is fixed by an assumed volume for each oxide, which the added thickness mostly repeats.", "note": "This is one small glass. Its step scatters from glass to glass by 0.6 to 1.2 V, depending on the layer, so only the mean of many is a prediction. A state's shares are as our DFT code divides it among the atoms, and another division would give other shares.", "caution": "Some of these results are doubtful; see the notes after them.", "zero_of_the_shifts": "The blank only adds HfO₂ to HfO₂, which should shift nothing, yet its vacuum step lies 0.26 ± 0.05 V from that of the stack with no layer, for an unknown cause. So the zero of these shifts is unsure by about that much, and those from the blank were mostly more negative than the measured ones.", "threshold_shift_of_all_cells_V": {"mean": -1.025, "standard_error": 0.08, "cells": 124, "mean_from_the_stack_with_no_layer": -0.768}, "r2SCAN": {"vacuum_step_hafnia_less_silica_eV": 0.208, "slab_gap_eV": 3.31, "highest_filled_state_shares": {"Si": 0.0, "O": 0.95, "Hf": 0.04, "Ra": 0.0, "Dy": 0.0}, "lowest_empty_state_shares": {"Si": 0.05, "O": 0.57, "Hf": 0.04, "Ra": 0.25, "Dy": 0.09}, "threshold_shift_V": -2.229, "largest_force_left_eV_per_angstrom": 0.113, "dopants": {"Dy": {"effective_coordination_number": 4.01, "oxygen_bond_angstrom": 2.173, "share_of_its_oxygens_on_Si": 0.89, "share_of_its_oxygens_on_Hf": 0.11}, "Ra": {"effective_coordination_number": 5.31, "oxygen_bond_angstrom": 2.793, "share_of_its_oxygens_on_Si": 0.54, "share_of_its_oxygens_on_Hf": 0.54}}, "Si_O_Si_bridges": 42, "oxygens_on_one_Si": 12, "O_O_bonds": 0}, "structure_from_the_learned_potentials": {"cell_angstrom": [10.5, 10.5, 30.0], "elements": "Si O O Si O O Si O O O O O O O O O O O Si Si O Si O O O O Si Si O O Si O O Si Si O Si O Si Si O O O O Si Si O O O O O O O Si Si O O O Si Si Si O O Si O O O Si O O O Si O Hf Hf O Hf O O O Hf O O Hf O O O O O O Hf Hf Hf O O O O Hf O Hf Hf O O Hf Hf O O Hf O Hf Hf O Hf O Hf O Hf O O O O O Hf O O Hf O O O Hf O O O O O O O O O O O Hf O Hf O O Ra O Ra Ra O O Ra O Dy Ra O O O Ra Dy", "tags": "11011001011100100110111101100100010001010000011110010010001101101000101011122212211221222112121122221112122112222112111122112212112121122122111211111111111111111", "positions_angstrom": [[2.297, 1.985, 12.289], [3.385, 6.597, 10.027], [6.627, 9.704, 5.533], [9.315, 4.404, 10.914], [10.155, 5.72, 10.422], [6.718, 4.893, 7.727], [4.509, 2.993, 8.44], [5.872, 2.965, 9.386], [7.6, 8.615, 7.825], [9.099, 4.315, 12.486], [7.555, 7.849, 10.428], [6.464, 10.202, 9.838], [5.556, 5.339, 5.39], [1.045, 4.351, 6.05], [3.787, 9.837, 10.011], [8.348, 3.036, 8.39], [1.243, 9.675, 5.664], [7.755, 4.539, 10.321], [9.709, 2.305, 16.592], [0.204, 8.68, 6.44], [3.426, 8.367, 12.093], [3.606, 9.878, 11.59], [1.24, 2.485, 13.345], [8.984, 2.259, 15.098], [4.457, 6.346, 7.509], [4.972, 0.017, 12.291], [3.153, 6.778, 11.647], [7.862, 9.688, 6.61], [9.864, 2.401, 6.353], [1.532, 6.597, 11.981], [4.021, 10.445, 8.55], [7.293, 3.114, 5.942], [2.915, 6.08, 5.417], [0.755, 2.279, 9.781], [3.371, 5.82, 8.572], [4.822, 3.277, 6.86], [7.117, 3.914, 8.971], [8.94, 9.946, 9.715], [1.555, 5.878, 6.306], [7.892, 8.034, 12.033], [3.652, 4.265, 8.99], [3.831, 10.454, 5.429], [1.917, 5.953, 7.887], [3.85, 1.557, 8.639], [6.113, 4.17, 6.388], [4.864, 1.302, 13.39], [8.016, 9.611, 12.444], [6.656, 6.903, 16.0], [3.836, 2.395, 12.722], [1.891, 1.73, 6.282], [5.171, 9.845, 7.568], [1.997, 2.537, 10.786], [8.015, 0.734, 7.098], [0.844, 2.901, 6.787], [0.16, 7.059, 11.243], [9.223, 9.119, 5.932], [2.683, 10.059, 7.714], [0.941, 3.118, 8.4], [0.023, 9.645, 9.457], [7.543, 9.106, 9.381], [2.395, 0.167, 6.227], [4.054, 5.971, 12.678], [2.41, 0.322, 12.165], [8.362, 2.306, 6.919], [0.639, 0.653, 9.599], [4.749, 7.971, 5.51], [0.517, 7.113, 6.049], [4.431, 6.442, 5.895], [0.498, 8.473, 10.494], [0.293, 8.938, 8.047], [9.434, 7.4, 12.278], [5.069, 9.499, 5.969], [2.579, 9.058, 18.436], [6.441, 2.038, 20.564], [9.108, 7.434, 19.289], [3.78, 9.148, 22.791], [4.898, 7.399, 23.08], [6.263, 0.396, 24.552], [1.306, 8.701, 15.816], [3.779, 5.653, 22.791], [4.896, 0.398, 23.077], [4.422, 0.776, 14.838], [2.371, 0.677, 20.057], [7.561, 9.142, 24.18], [3.78, 2.15, 22.789], [10.334, 7.309, 20.944], [9.031, 5.645, 22.792], [6.307, 2.142, 22.594], [8.705, 0.392, 24.602], [5.355, 9.024, 18.752], [9.251, 4.029, 19.296], [2.313, 9.146, 24.184], [1.284, 5.663, 20.578], [3.456, 3.9, 24.604], [5.153, 5.852, 18.841], [5.227, 3.799, 20.883], [8.705, 3.89, 24.601], [4.895, 3.901, 23.077], [8.71, 7.394, 24.608], [7.558, 2.141, 24.178], [6.497, 9.206, 20.427], [2.372, 7.364, 20.292], [0.709, 2.845, 16.285], [2.31, 2.148, 24.18], [4.074, 7.6, 19.07], [1.014, 3.899, 24.553], [9.032, 9.142, 22.791], [1.49, 9.399, 20.386], [8.831, 3.498, 17.343], [10.149, 7.394, 23.083], [10.145, 3.893, 23.078], [1.061, 9.137, 22.6], [7.56, 5.643, 24.18], [7.54, 7.33, 20.594], [9.073, 0.411, 19.295], [3.462, 7.401, 24.61], [1.282, 2.241, 20.537], [7.367, 1.68, 18.796], [8.832, 5.323, 15.154], [7.781, 0.379, 20.862], [6.309, 9.14, 22.596], [6.268, 7.394, 24.554], [7.516, 5.264, 16.644], [10.426, 3.974, 21.025], [6.264, 3.897, 24.552], [2.31, 5.649, 24.183], [10.471, 0.342, 20.917], [1.057, 2.142, 22.596], [6.092, 3.963, 16.193], [1.234, 7.802, 17.501], [6.308, 5.644, 22.595], [2.291, 3.942, 19.999], [1.058, 5.642, 22.598], [7.704, 3.867, 20.52], [5.226, 0.434, 20.918], [3.456, 0.4, 24.602], [9.03, 2.141, 22.788], [7.934, 5.655, 18.69], [1.019, 7.393, 24.559], [1.014, 0.398, 24.553], [9.756, 7.315, 17.309], [6.41, 5.565, 20.418], [5.046, 7.456, 20.92], [10.146, 0.393, 23.078], [0.111, 9.1, 18.958], [8.051, 9.188, 18.915], [8.979, 8.134, 15.116], [6.898, 7.311, 13.039], [6.429, 4.736, 13.174], [4.566, 7.73, 14.855], [9.928, 2.937, 10.486], [0.086, 5.614, 18.992], [3.643, 4.187, 17.71], [10.328, 2.239, 19.136], [7.233, 0.754, 11.478], [2.102, 0.514, 16.415], [9.502, 0.789, 17.163], [6.366, 1.885, 13.21], [2.898, 6.623, 17.436], [6.721, 1.378, 16.317], [10.228, 3.801, 14.274]]}, "structure_after_r2SCAN": {"cell_angstrom": [10.5, 10.5, 30.0], "elements": "Si O O Si O O Si O O O O O O O O O O O Si Si O Si O O O O Si Si O O Si O O Si Si O Si O Si Si O O O O Si Si O O O O O O O Si Si O O O Si Si Si O O Si O O O Si O O O Si O Hf Hf O Hf O O O Hf O O Hf O O O O O O Hf Hf Hf O O O O Hf O Hf Hf O O Hf Hf O O Hf O Hf Hf O Hf O Hf O Hf O O O O O Hf O O Hf O O O Hf O O O O O O O O O O O Hf O Hf O O Ra O Ra Ra O O Ra O Dy Ra O O O Ra Dy", "tags": "11011001011100100110111101100100010001010000011110010010001101101000101011122212211221222112121122221112122112222112111122112212112121122122111211111111111111111", "positions_angstrom": [[2.329, 1.944, 12.254], [3.393, 6.597, 10.01], [6.627, 9.704, 5.533], [9.322, 4.435, 10.911], [10.142, 5.754, 10.374], [6.718, 4.893, 7.727], [4.509, 2.993, 8.44], [5.875, 2.96, 9.358], [7.6, 8.615, 7.825], [9.121, 4.371, 12.475], [7.581, 7.861, 10.412], [6.482, 10.231, 9.82], [5.556, 5.339, 5.39], [1.045, 4.351, 6.05], [3.819, 9.797, 9.985], [8.348, 3.036, 8.39], [1.243, 9.675, 5.664], [7.762, 4.543, 10.305], [9.972, 2.436, 16.501], [0.204, 8.68, 6.44], [3.463, 8.335, 12.07], [3.638, 9.843, 11.573], [1.215, 2.477, 13.214], [9.173, 2.411, 15.044], [4.457, 6.346, 7.509], [4.998, -0.012, 12.267], [3.164, 6.749, 11.652], [7.862, 9.688, 6.61], [9.864, 2.401, 6.353], [1.532, 6.595, 11.941], [4.021, 10.445, 8.55], [7.293, 3.114, 5.942], [2.915, 6.08, 5.417], [0.781, 2.296, 9.798], [3.371, 5.82, 8.572], [4.822, 3.277, 6.86], [7.117, 3.914, 8.971], [8.95, 9.964, 9.682], [1.555, 5.878, 6.306], [7.901, 8.043, 12.029], [3.652, 4.265, 8.99], [3.831, 10.454, 5.429], [1.917, 5.953, 7.887], [3.85, 1.557, 8.639], [6.113, 4.17, 6.388], [4.927, 1.25, 13.39], [8.041, 9.626, 12.427], [6.993, 7.161, 16.02], [3.846, 2.321, 12.777], [1.891, 1.73, 6.282], [5.171, 9.845, 7.568], [2.076, 2.516, 10.733], [8.015, 0.734, 7.098], [0.844, 2.901, 6.787], [0.161, 7.072, 11.223], [9.223, 9.119, 5.932], [2.683, 10.059, 7.714], [0.941, 3.118, 8.4], [0.031, 9.661, 9.458], [7.548, 9.118, 9.384], [2.395, 0.167, 6.227], [4.029, 5.899, 12.659], [2.422, 0.29, 12.073], [8.362, 2.306, 6.919], [0.636, 0.672, 9.576], [4.749, 7.971, 5.51], [0.517, 7.113, 6.049], [4.431, 6.442, 5.895], [0.516, 8.491, 10.479], [0.293, 8.938, 8.047], [9.45, 7.433, 12.251], [5.069, 9.499, 5.969], [2.96, 9.074, 18.436], [6.837, 2.176, 20.499], [9.524, 7.589, 19.216], [4.217, 9.28, 22.727], [5.335, 7.531, 23.016], [6.7, 0.528, 24.489], [1.812, 8.764, 15.769], [4.216, 5.785, 22.728], [5.332, 0.53, 23.014], [4.619, 0.704, 14.857], [2.695, 0.802, 19.833], [7.998, 9.274, 24.117], [4.217, 2.282, 22.726], [10.786, 7.492, 20.866], [9.468, 5.777, 22.728], [6.744, 2.274, 22.53], [9.142, 0.524, 24.539], [5.743, 9.118, 18.747], [9.662, 4.197, 19.202], [2.75, 9.278, 24.121], [1.717, 5.773, 20.514], [3.893, 4.032, 24.54], [5.603, 5.952, 18.783], [5.645, 3.934, 20.819], [9.142, 4.023, 24.538], [5.332, 4.033, 23.014], [9.147, 7.526, 24.545], [7.995, 2.273, 24.115], [6.904, 9.328, 20.371], [2.833, 7.454, 20.323], [0.955, 2.988, 16.153], [2.747, 2.28, 24.116], [4.483, 7.666, 19.035], [1.451, 4.031, 24.49], [9.469, 9.274, 22.727], [1.866, 9.479, 20.297], [9.132, 3.618, 17.304], [10.586, 7.526, 23.019], [10.582, 4.025, 23.015], [1.498, 9.269, 22.537], [7.997, 5.775, 24.117], [7.98, 7.459, 20.554], [9.43, 0.56, 19.233], [3.899, 7.533, 24.547], [1.651, 2.353, 20.464], [7.69, 1.756, 18.725], [9.124, 5.514, 15.12], [8.196, 0.545, 20.829], [6.746, 9.272, 22.533], [6.705, 7.526, 24.49], [7.815, 5.504, 16.598], [10.829, 4.114, 20.956], [6.701, 4.029, 24.488], [2.747, 5.781, 24.12], [10.879, 0.468, 20.859], [1.494, 2.274, 22.532], [6.397, 4.205, 16.078], [1.635, 7.851, 17.418], [6.745, 5.776, 22.532], [2.683, 4.045, 19.944], [1.495, 5.774, 22.534], [8.127, 3.984, 20.428], [5.628, 0.566, 20.861], [3.893, 0.532, 24.539], [9.467, 2.273, 22.724], [8.347, 5.818, 18.647], [1.456, 7.525, 24.495], [1.451, 0.53, 24.49], [10.135, 7.448, 17.229], [6.846, 5.702, 20.352], [5.491, 7.559, 20.871], [10.583, 0.525, 23.015], [0.51, 9.249, 18.85], [8.447, 9.326, 18.902], [9.284, 8.3, 15.035], [6.883, 7.336, 12.995], [6.47, 4.746, 13.272], [4.757, 7.903, 14.784], [9.962, 2.975, 10.482], [0.506, 5.771, 18.931], [4.095, 4.251, 17.677], [10.689, 2.37, 19.076], [7.301, 0.778, 11.467], [2.361, 0.668, 16.726], [9.831, 0.918, 17.085], [6.408, 1.879, 13.156], [3.296, 6.67, 17.405], [6.979, 1.555, 16.246], [10.4, 3.938, 14.214]]}, "notes_on_the_results": {"known_limit": "Where our DFT code holds a lanthanide's 4f shell in the core, it uses pslibrary's PAW files with an added f projector. That projector was set by agreement with VASP, so a repeat in VASP isn't wholly independent. "}, "run_times": ["melt and quench of 2 cells with the learned potential PET-MAD, 64 runs (161 atoms): 2,037 to 5,938 s each on 4 vCPUs (AMD EPYC, Intel Xeon).", "r²SCAN relaxation in our DFT code, 127 runs (161 atoms): 320 to 2,757 s each on 16 vCPUs (AMD EPYC, Intel Xeon).", "HSE06 single point in our DFT code, 4 runs (161 atoms): 553 to 1,303 s each on 16 vCPUs (AMD EPYC, Intel Xeon)."]}